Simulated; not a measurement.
{"formula": "Mg8Mn3O11", "space_group": "R-3m", "property": "phonon spectrum", "method": {"name": "harmonic phonons by finite displacements in r²SCAN+U", "program": "The DFT code for the forces and phonopy 4.13 for the interpolation, with our own scripts for the force constants and sums", "known_error": "In our tests of r²SCAN on magnetic insulators, mostly with a U, the highest optical frequency at Γ, without any longitudinal shift, was typically 1% from the measured one and at worst 35% (17 crystals), and the entropy, which lacks the spins' part, up to 22% too low (4)."}, "notes": ["The force constants are from frozen waves at 12 distinct wavevectors, on a superlattice that is at least 10 Å across.", "Its magnetic state has less symmetry than its space group, as has any distortion that comes with it, which can split modes, and where it makes two kinds of one named point, the softer is listed.", "The LO–TO splitting is from Born charges and ε∞ found by perturbation theory with PBEsol+U, on the crystal as relaxed in PBEsol+U, with a U of 3.9 eV on Mn, so the longitudinal modes and the highest frequency are less sure than the rest.", "The optical frequencies at Γ are without the shift of the longitudinal modes.", "The sums over the modes are given whether or not the crystal survives to each temperature, and leave out anharmonicity, thermal expansion and the spins' part.", "An instability between the calculated wavevectors could be missed, as could a weak one to a uniform strain.", "The Debye temperature is that of a Debye spectrum with the same mean frequency, and can lie far from the usual one, which rests on the sound waves.", "The dispersion's lines are in the reciprocal axes of the conventional cell, and run from Γ up to the wave that doubles the primitive cell. A point with * is interpolated, which is least sure for the lowest branches, and can make a real mode imaginary. At ζ = 0 the longitudinal modes have their shift for that direction. The moments make some equivalent directions unlike. Each line is only one of those, and its indices don't say which.", "Wavevectors q are in the reciprocal axes of the conventional cell.", "The remaining notes are on the crystal's structure and ground state.", "A non-collinear magnetic order, of which none was calculated, may be lower.", "In our tests on oxides of divalent Mn or Ni, the gap in r²SCAN with a U was mostly too narrow, by up to 1.8 eV.", "r²SCAN+U can choose the wrong magnetic order, or give one to a crystal that really has none."], "structure": {"cell": {"a": 3.013, "c": 81.915}, "sites": [["Mg", "6c", 0, 0, 0.1814], ["Mg", "6c", 0, 0, 0.2728], ["Mg", "6c", 0, 0, 0.3643], ["Mg", "6c", 0, 0, 0.4557], ["Mn", "3a", 0, 0, 0], ["Mn", "6c", 0, 0, 0.0914], ["O", "3b", 0, 0, 0.5], ["O", "6c", 0, 0, 0.0457], ["O", "6c", 0, 0, 0.1372], ["O", "6c", 0, 0, 0.2254], ["O", "6c", 0, 0, 0.3168], ["O", "6c", 0, 0, 0.4083]], "relaxed_in": "r²SCAN+U (U = 1.7 eV on Mn)", "starting_structure": "a calculated one from the Materials Project"}, "values": {"has_imaginary_modes": false, "highest_frequency_cm-1": 695, "optical_frequencies_at_gamma_cm-1": [58, 58, 59, 59, 106, 108, 108, 113, 117, 117, 146, 150, 152, 156, 198, 201, 203, 207, 209, 211, 216, 233, 244, 247, 297, 309, 328, 330, 333, 334, 335, 339, 339, 343, 345, 348, 350, 351, 356, 363, 368, 371, 372, 372, 374, 376, 377, 377, 380, 404, 420, 449, 483, 565, 566, 588, 611, 635, 638, 652, 677, 682, 689], "highest_longitudinal_frequency_at_gamma_cm-1": 691, "frequencies_at_zone_boundary_cm-1": {"q = (0, 0, 3/2)": [30, 30, 30, 30, 55, 57, 83, 84, 88, 88, 130, 133, 136, 138, 155, 156, 161, 173, 198, 199, 208, 211, 211, 215, 244, 247, 263, 272, 327, 328, 330, 334, 334, 336, 338, 339, 343, 345, 348, 350, 351, 363, 368, 371, 372, 372, 374, 376, 377, 377, 380, 387, 429, 444, 484, 561, 573, 575, 612, 634, 639, 650, 677, 681, 682, 695], "q = (1/2, 0, 1/2)": [149, 149, 149, 182, 183, 184, 216, 219, 224, 262, 262, 264, 267, 278, 279, 281, 282, 289, 298, 305, 307, 311, 326, 328, 333, 336, 337, 342, 345, 348, 354, 356, 365, 377, 381, 382, 390, 406, 408, 408, 409, 413, 413, 413, 416, 417, 423, 424, 430, 437, 438, 462, 475, 475, 502, 511, 512, 521, 536, 538, 544, 548, 553, 556, 559, 563], "q = (0, 1/2, 1)": [149, 149, 149, 182, 183, 184, 215, 219, 223, 261, 263, 263, 267, 278, 280, 280, 282, 289, 300, 302, 309, 314, 321, 333, 334, 335, 337, 339, 341, 350, 352, 366, 369, 369, 374, 384, 399, 404, 406, 408, 409, 412, 413, 415, 415, 416, 424, 424, 429, 434, 441, 462, 474, 475, 502, 511, 513, 520, 535, 540, 543, 547, 555, 555, 558, 563]}, "dispersion_cm-1": {"(ζ, 0, 0)": {"ζ = 0": [0, 0, 0, 58, 58, 59, 59, 106, 108, 108, 113, 117, 117, 149, 152, 154, 156, 199, 202, 203, 207, 209, 211, 216, 233, 244, 247, 297, 309, 330, 331, 334, 334, 338, 339, 342, 343, 345, 348, 350, 351, 356, 364, 368, 371, 372, 373, 376, 376, 377, 379, 405, 420, 449, 483, 565, 566, 588, 611, 635, 638, 643, 652, 677, 681, 689], "ζ = 3/4*": [129, 131, 134, 142, 147, 159, 174, 184, 186, 196, 199, 202, 213, 216, 245, 249, 251, 256, 260, 262, 275, 286, 288, 296, 304, 325, 340, 341, 343, 344, 348, 349, 359, 360, 364, 367, 369, 370, 376, 377, 380, 386, 389, 393, 396, 398, 401, 406, 407, 410, 412, 422, 425, 432, 445, 517, 527, 533, 554, 557, 575, 586, 612, 623, 628, 647], "ζ = 3/2": [155, 155, 155, 173, 173, 174, 228, 231, 235, 262, 264, 264, 268, 277, 278, 279, 280, 288, 293, 296, 305, 306, 317, 326, 329, 336, 339, 340, 342, 352, 354, 363, 367, 372, 376, 386, 393, 396, 397, 399, 402, 405, 408, 409, 415, 417, 422, 426, 427, 436, 442, 449, 460, 462, 485, 488, 495, 500, 514, 518, 519, 526, 536, 541, 546, 556]}, "(ζ, ζ, 0)": {"ζ = 0": [0, 0, 0, 58, 58, 59, 59, 106, 108, 108, 113, 117, 117, 147, 152, 155, 156, 199, 202, 203, 207, 209, 211, 216, 233, 244, 247, 297, 309, 329, 330, 334, 335, 337, 339, 343, 344, 345, 348, 350, 351, 357, 363, 368, 371, 372, 372, 375, 376, 377, 379, 404, 420, 449, 483, 565, 566, 588, 611, 635, 638, 645, 652, 677, 681, 689], "ζ = 1/3*": [175, 176, 177, 195, 197, 199, 220, 222, 225, 292, 294, 295, 301, 303, 305, 308, 309, 344, 345, 349, 350, 360, 361, 365, 365, 369, 369, 373, 379, 385, 388, 388, 390, 390, 391, 392, 392, 394, 400, 415, 416, 416, 417, 417, 437, 439, 442, 445, 447, 449, 450, 461, 472, 482, 485, 497, 501, 502, 503, 503, 505, 508, 512, 513, 517, 517], "ζ = 1/2": [155, 156, 156, 175, 176, 176, 236, 240, 243, 262, 264, 264, 268, 278, 279, 280, 280, 288, 298, 302, 309, 315, 322, 336, 337, 338, 339, 341, 342, 352, 354, 364, 368, 372, 376, 386, 395, 401, 403, 404, 408, 409, 410, 412, 415, 417, 423, 426, 429, 438, 444, 460, 472, 474, 501, 510, 513, 520, 535, 540, 545, 545, 555, 556, 559, 563]}, "(0, 0, ζ)": {"ζ = 0": [0, 0, 0, 58, 58, 59, 59, 106, 108, 108, 113, 117, 117, 146, 151, 152, 156, 198, 201, 203, 207, 209, 211, 216, 233, 244, 247, 305, 309, 328, 330, 333, 334, 335, 339, 339, 343, 345, 348, 350, 351, 363, 368, 371, 372, 372, 374, 376, 377, 377, 380, 395, 420, 449, 483, 565, 566, 577, 611, 635, 638, 648, 669, 677, 681, 691], "ζ = 3/4*": [15, 15, 28, 44, 44, 72, 73, 83, 98, 99, 123, 125, 137, 142, 145, 155, 159, 189, 198, 200, 207, 210, 211, 216, 244, 247, 247, 288, 322, 328, 330, 333, 334, 335, 339, 339, 343, 345, 348, 350, 351, 363, 368, 371, 372, 372, 374, 376, 377, 377, 380, 391, 424, 447, 484, 562, 570, 576, 611, 634, 639, 649, 674, 677, 682, 694], "ζ = 3/2": [30, 30, 30, 30, 55, 57, 83, 84, 88, 88, 130, 133, 136, 138, 155, 156, 161, 173, 198, 199, 208, 211, 211, 215, 244, 247, 263, 272, 327, 328, 330, 334, 334, 336, 338, 339, 343, 345, 348, 350, 351, 363, 368, 371, 372, 372, 374, 376, 377, 377, 380, 387, 429, 444, 484, 561, 573, 575, 612, 634, 639, 650, 677, 681, 682, 695]}}, "density_of_states": {"bin_width_cm-1": 40, "percent_of_modes": [0, 0, 1, 4, 7, 6, 7, 8, 12, 19, 13, 5, 4, 6, 3, 2, 1, 0]}, "mean_frequency_cm-1": 361, "mean_frequency_by_element_cm-1": {"Mg": 340, "Mn": 199, "O": 421}, "debye_temperature_of_the_mean_frequency_K": 693, "widest_gap_cm-1": 0, "zero_point_energy_meV_per_atom": 67.2, "vibrational_free_energy_meV_per_atom": {"50 K": 67, "100 K": 67, "200 K": 61, "298 K": 48, "600 K": -28, "1000 K": -184}, "vibrational_entropy_J_per_K_mol_atoms": {"50 K": 0.3, "100 K": 2.2, "200 K": 9.2, "298 K": 16.0, "600 K": 31.1, "1000 K": 43.3}, "isochoric_heat_capacity_J_per_K_mol_atoms": {"50 K": 1.0, "100 K": 5.5, "200 K": 14.7, "298 K": 19.2, "600 K": 23.3, "1000 K": 24.3}, "isochoric_specific_heat_at_298_K_J_per_g_K": 0.791, "mean_on_site_force_constant_N_per_m": {"Mg": 180, "Mn": 149, "O": 177}, "rms_displacement_along_one_axis_at_298_K_Å": {"Mg": 0.066, "Mn": 0.07, "O": 0.067}, "rms_displacement_along_one_axis_at_0_K_Å": {"Mg": 0.048, "Mn": 0.042, "O": 0.052}, "rms_displacement_by_axis_at_298_K_Å": {"Mg": {"c": 0.065, "perpendicular to c": 0.066}, "Mn": {"c": 0.068, "perpendicular to c": 0.07}, "O": {"c": 0.067, "perpendicular to c": 0.067}}}, "ground_state": {"method": "r²SCAN+U", "program": "dft", "energy_above_hull_meV_per_atom": 14, "magnetic_order": "antiferromagnetic"}, "notes_on_the_results": {"notes": ["The zone's boundary is listed only where a wave doubles the cell. The softest mode there has 38% of its kinetic energy on Mn, 31% on Mg and 31% on O, and moves the atoms mostly perpendicular to c.", "The spectrum has no gap wider than 6 cm⁻¹.", "The forces are those of its calculated antiferromagnetic order at 0 K."]}, "run_times": {"this_property": ["r²SCAN+U single point, 341 runs (spin-polarised): from 25 s (44 atoms, 96 k-points) to 20 min (264 atoms, 16 k-points) on 16 vCPUs, summing to 31 h.", "PBEsol+U single point, 2 runs (44 atoms, spin-polarised): 45 s (64 k-points) and 81 s (120 k-points) on 4 vCPUs (Intel Xeon 6975P-C).", "PBEsol+U relaxation (44 atoms, 64 k-points, spin-polarised, 6 steps): 23 s on 16 vCPUs (AMD EPYC).", "PBEsol+U single point with band energies (44 atoms, 120 k-points, bands at 58 k-points, spin-polarised): 8.6 min on 4 vCPUs (AMD EPYC 7R43).", "PBEsol+U single point with band energies (44 atoms, 120 k-points, bands at 21 k-points, spin-polarised): 36 s on 16 vCPUs (AMD EPYC).", "PBEsol+U DFPT permittivity and Born charges with their ground state (44 atoms, 75 k-points, 144-point k-mesh for the field's response in a reduced basis, spin-polarised): 13 min on 32 vCPUs (AMD EPYC).", "phonopy, phonon spectrum and thermal properties from given force constants (22 atoms): 15 s on 4 vCPUs (AMD EPYC).", "phonopy, phonon density of states from given force constants (22 atoms): 8 s on 4 vCPUs (AMD EPYC).", "phonopy, phonon dispersion from given force constants (22 atoms): 2 s on 4 vCPUs (AMD EPYC).", "Together these used 498 vCPU-hours."]}}